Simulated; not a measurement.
{"formula": "YbPdTl", "space_group": "P-62m", "property": "optical response and colour of a metal", "method": {"name": "r²SCAN", "program": "dft", "known_error": "In our tests on 21 metals, its reflectance near 633 nm missed the measured one by 4 percentage points in the median, but by 19 to 28 in copper, TiN and AuAl₂, and in an earlier test by 38 in VN."}, "notes": ["The spectrum is that of independent particles, without local fields or spin–orbit coupling. The free electrons' damping isn't calculated, but taken as 0.1 eV. The transitions between bands are smeared by 0.1 eV, and their lifetimes, which would smooth peaks and dips, are left out.", "A reflectance is a flat surface's at normal incidence, and the colour is that of its mirror reflection in daylight. They and ε are means over polarisations. The film is free-standing and has that mean ε, and the sunlight is AM1.5G. The sphere is far smaller than the wavelength, and a value for a range is a mean over photon energy.", "Correlation, which makes the electrons of a narrow f band heavier, is left out, so the real plasma energies are probably lower. r²SCAN misplaces the f levels of Yb, so the transitions from or to them are unreliable.", "The lowest plasmon is taken as the first energy at which ε₁ rises through zero with an ε₂ under 2, or under 5 if that zero is sharp. The strongest peak of energy loss can lie far higher. Over 8 eV ε₁ often grazes zero, so the plasmon can be many eV wide, and another zero could have counted. Its energy hasn't been tested against measurement.", "The remaining notes are on the crystal's structure and ground state.", "r²SCAN binds trivalent Yb too weakly, by about 0.6 eV for each Yb atom beyond its usual error, and divalent YbCl₂ by 0.4, in our tests against measurement. It also puts Yb's filled 4f levels too high, which narrows the gap of a compound of divalent Yb or closes it."], "caution": "The crystal's structure or ground state is in some doubt; see the notes after the results.", "structure": {"cell": {"a": 7.75, "c": 3.866}, "sites": [["Yb", "3f", 0.4004, 0, 0], ["Pd", "1a", 0, 0, 0], ["Pd", "2d", "1/3", "2/3", 0.5], ["Tl", "3g", 0.7325, 0, 0.5]], "relaxed_in": "r²SCAN", "starting_structure": "a measured one from the Crystallography Open Database"}, "values": {"unscreened_plasma_energy_of_free_electrons_eV": 3.25, "polarisation_of_plasmon_and_onset": "none, as they are those of the mean ε", "lowest_plasmon_eV": 11.14, "interband_onset_eV": null, "reflectance_percent": {"450 nm": 51, "550 nm": 57, "633 nm": 67, "650 nm": 67}, "permittivity_at_633_nm": {"ε1": -12, "ε2": 16}, "interband_ε2": {"0.5 eV": 90, "0.75 eV": 67, "1 eV": 47, "1.25 eV": 26, "1.5 eV": 26, "2 eV": 14, "3 eV": 9.5, "5 eV": 5.1}, "plasmonic_quality_−ε1/ε2_at_633_nm": 0.75, "colour_CIELAB": {"L*": 81, "a*": 5, "b*": 8, "C*": 9}, "sunlight_absorbed_by_an_opaque_piece_percent": 36, "daylight_through_a_10_nm_film_percent": 34, "width_of_hyperbolic_range_eV": 0.0, "absorption_of_a_small_sphere_in_water_um2_per_um3": {"400 to 700 nm": 23, "700 to 1350 nm": 4.6}, "mean_interband_ε2_from_800_to_2500_nm": 50}, "ground_state": {"method": "r²SCAN", "program": "dft", "energy_above_hull_meV_per_atom": 0, "magnetic_order": "none"}, "notes_on_the_results": {"notes": ["The free electrons' plasma energy is 3.25 eV (3.3 across c and 3.2 along c). With the transitions between bands, the lowest plasmon lies at 11.14 eV, where the mean ε₁ rises through zero and ε₂, with the free electrons' part, is 1.2.", "The mean ε₂ of the transitions between bands is already over 1 at 0.3 eV, the lowest energy that is looked at, so no onset is given. A clear window, in which it stays under 1 just above the plasmon, is looked for only where the plasmon lies under 5 eV.", "At 633 nm, depending on the polarisation, it reflects 65% across c and 72% along c, a contrast of 6 points by the unrounded values.", "The absorption of a small sphere of it in water has no strong, clear peak between 0.5 and 5 eV, but rises to 93 μm² per μm³ by 5 eV. The sphere's plasmon needs ε₁ near −3.5 and a small ε₂.", "From 6.68 eV to 6.94 eV, ε₁ is negative for one polarisation and positive for another, and that is the widest of several such stretches. But to count as hyperbolic it has to be larger in size than ε₂ in both, and no such range is 0.05 eV wide. Within that stretch it comes nearest at 6.80 eV, where ε is −0.61 + 3.8i across c and 0.13 + 3.3i along c.", "The remaining notes are on the crystal's structure and ground state.", "Learned potentials relaxed some other structures of this formula and put them higher, and DFT didn't calculate them, so one may still be lower.", "Spin–orbit coupling takes the ground state's density of states at the Fermi level from 0.82 to 1.55 per eV per atom. So large a change may come from a sharp peak, and is then unreliable."]}, "run_times": {"this_property": ["r²SCAN single point with independent-particle optics (9 atoms, 396 k-points, 87 empty bands): 56 min on 4 vCPUs (AMD EPYC)."]}}